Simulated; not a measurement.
{"formula": "ScHfPt4Al2", "space_group": "P-6m2", "property": "plasma frequency and Fermi velocity", "method": {"name": "r²SCAN", "program": "The DFT code and BoltzTraP2 26.3.1", "known_error": "In our tests on 28 metals, its plasma frequencies missed the measured ones by 13% in the median and were mostly too high, most of all in the magnets Fe and FeSn, at 1.7 and 2.6 times the measured."}, "notes": ["BoltzTraP2 interpolated the bands from 150 irreducible k-points. The sums over the Fermi surface are at 300 K, without spin–orbit coupling. The plasma frequency is Drude's, unscreened. All electrons are taken to have one mean free path λ, which isn't calculated. Correlations that make electrons heavier are left out."], "structure": {"cell": {"a": 4.242, "c": 8.704}, "sites": [["Sc", "1a", 0, 0, 0], ["Hf", "1d", "1/3", "2/3", 0.5], ["Pt", "2g", 0, 0, 0.3405], ["Pt", "2h", "1/3", "2/3", 0.1639], ["Al", "2i", "2/3", "1/3", 0.2438]], "relaxed_in": "r²SCAN", "starting_structure": "a calculated one from the Open Quantum Materials Database"}, "values": {"plasma_frequency_eV": 4.51, "rms_fermi_velocity_1e5_m_per_s": 4.94, "resistivity_times_mean_free_path_1e-16_ohm_m2": 13.6, "lowest_plasma_frequency_eV": 3.08, "highest_plasma_frequency_eV": 5.08, "resistivity_times_mean_free_path_along_best_axis_1e-16_ohm_m2": 10.8, "resistivity_times_mean_free_path_along_worst_axis_1e-16_ohm_m2": 28.6}, "ground_state": {"method": "r²SCAN", "program": "dft", "energy_above_hull_meV_per_atom": 10, "magnetic_order": "none"}, "notes_on_the_results": {"notes": ["The plasma frequency is 5.08 eV in the ab plane and 3.08 along c, with a root mean square of 4.51. On their own k-mesh, these sums have 0.54 states per eV and atom at the Fermi level.", "The resistivity times λ is 10.8 × 10⁻¹⁶ Ω m² in the ab plane and 28.6 along c, with a harmonic mean of 13.6."]}, "run_times": {"this_property": ["r²SCAN single point with band energies, 2 runs (8 atoms, 405 k-points): 19 s (bands at 64 k-points) and 28 s (bands at 150 k-points) on 4 vCPUs (AMD EPYC).", "r²SCAN single point with band energies (8 atoms, 405 k-points, bands at 320 k-points): 18 s on 16 vCPUs (AMD EPYC).", "BoltzTraP2, band interpolation and Boltzmann transport, 2 runs (8 atoms, 5 bands): 7 s (64 irreducible k-points) and 7 s (150 irreducible k-points) on 4 vCPUs (AMD EPYC).", "Together these used 8.9 vCPU-minutes."]}}